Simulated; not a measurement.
{"formula": "BaLaCuS3", "space_group": "Pnma", "property": "lattice thermal conductivity", "of": {"temperature_K": 600}, "method": {"name": "the phonons' Boltzmann equation with three-phonon, four-phonon and isotope scattering, and wave-like tunnelling between branches, on forces from r²SCAN+rVV10", "program": "The DFT code, phono3py 4.13 and FourPhonon 1.3, with our own scripts for the force constants", "known_error": "In our test of r²SCAN near 300 K on 7 crystals with such strongly damped phonons, it was typically a factor of 1.4 from the measured value, and mostly too low."}, "notes": ["The crystal is taken as perfectly ordered, and any mixing of its elements on one kind of site, as in a solid solution, would usually lower the conductivity, and greatly if their masses differ widely.", "The conductivity is a mean over directions, for the perfect lattice as it is at 0 K, whether or not that survives to this temperature.", "The force constants were fitted to the forces in 58 randomly displaced supercells, with Born charges found by perturbation theory with r²SCAN.", "The strongest bonds set the cubic forces' share, which says little of a loosely held atom.", "The carriers' medians are weighted by the heat that each mode carries, and that of the free path needn't be the product of the other two. These medians follow whichever modes still carry the heat, so more scattering can raise them.", "Branches are counted from the lowest at each wavevector.", "The phonons' mesh has 325 wavevectors, and a listed mode's share of the heat is that of all its equivalent wavevectors together. The modes nearest Γ also stand for the longer waves that the mesh misses, so their shares, and those of the lowest frequencies, depend on the mesh. The four-phonon rates are sampled at random, so the lifetime and share of a mode that is scattered mostly that way can be far off.", "Tunnelling between branches is in the conductivity, and is left out of the shares of the heat and of the medians.", "Wavevectors q are in the reciprocal axes of the conventional cell.", "The remaining notes are on the crystal's structure and ground state.", "A crystal with this formula and space group has been made, but this one began from another, predicted structure, and needn't have the same arrangement of atoms.", "r²SCAN+rVV10 puts Cu's and Ag's filled d levels too high, so such a compound's gap is typically 0.6 to 1.1 eV too narrow, and can close."], "caution": "Some of these results are doubtful; see the notes after them.", "structure": {"cell": {"a": 10.907, "b": 4.132, "c": 13.128}, "sites": [["Ba", "4c", 0.2086, 0.25, 0.0073], ["La", "4c", 0.4887, 0.25, 0.7748], ["Cu", "4c", 0.2642, 0.25, 0.2836], ["S", "4c", 0.1051, 0.25, 0.4024], ["S", "4c", 0.2475, 0.25, 0.6867], ["S", "4c", 0.4487, 0.25, 0.3726]], "relaxed_in": "r²SCAN+rVV10", "starting_structure": "a calculated one from the Open Quantum Materials Database"}, "values": {"conductivity_W_per_m_K": 0.97, "conductivity_by_axis_W_per_m_K": {"a": 0.87, "b": 1.3, "c": 0.72}, "isotopically_pure_conductivity_W_per_m_K": 0.97, "conductivity_in_100_nm_grains_W_per_m_K": 0.87, "conductivity_by_axis_within_one_100_nm_grain_W_per_m_K": {"a": 0.76, "b": 1.2, "c": 0.64}, "frequency_below_which_heat_is_carried_in_100_nm_grains_cm-1": {"50%": 47, "90%": 120}, "percent_of_heat_by_the_lowest_three_branches_in_100_nm_grains": 56, "lattice_thermal_diffusivity_mm2_per_s": 0.59, "isochoric_heat_capacity_MJ_per_m3_K": 1.65, "heat_carriers": {"median_free_path_nm": 10, "median_speed_km_per_s": 2.0, "median_lifetime_ps": 5.0, "percent_of_heat_capacity_that_carries_half_the_heat": 1.3}, "frequency_below_which_heat_is_carried_cm-1": {"50%": 44, "90%": 111}, "percent_of_heat_by_frequency_cm-1": {"0 to 20": 11, "20 to 40": 35, "40 to 60": 27, "60 to 80": 11, "80 to 100": 4, "100 to 120": 3, "120 to 140": 5, "over 140": 4}, "percent_of_heat_by_branch": {"1": 21, "2": 18, "3": 21, "4": 5, "5": 4, "6": 4, "7 to 72": 26}, "modes_that_carry_the_most_heat": [{"branch": 3, "at": "q = (1/5, 0, 1/5)", "equivalent_wavevectors": 4, "frequency_cm-1": 34, "speed_km_per_s": 3.9, "lifetime_ps": 11, "percent_of_heat": 2.9}, {"branch": 3, "at": "q = (1/5, 0, 0)", "equivalent_wavevectors": 2, "frequency_cm-1": 27, "speed_km_per_s": 3.5, "lifetime_ps": 15, "percent_of_heat": 2.1}, {"branch": 3, "at": "q = (1/5, 1/13, 0)", "equivalent_wavevectors": 4, "frequency_cm-1": 38, "speed_km_per_s": 3.8, "lifetime_ps": 7.7, "percent_of_heat": 2.1}, {"branch": 3, "at": "q = (0, 1/13, 0)", "equivalent_wavevectors": 2, "frequency_cm-1": 29, "speed_km_per_s": 4.4, "lifetime_ps": 8.2, "percent_of_heat": 1.9}, {"branch": 1, "at": "q = (0, 1/13, 0)", "equivalent_wavevectors": 2, "frequency_cm-1": 16, "speed_km_per_s": 2.5, "lifetime_ps": 25, "percent_of_heat": 1.9}, {"branch": 2, "at": "q = (1/5, 0, 0)", "equivalent_wavevectors": 2, "frequency_cm-1": 16, "speed_km_per_s": 2.5, "lifetime_ps": 25, "percent_of_heat": 1.8}, {"branch": 2, "at": "q = (0, 1/13, 1/5)", "equivalent_wavevectors": 4, "frequency_cm-1": 20, "speed_km_per_s": 2.4, "lifetime_ps": 15, "percent_of_heat": 1.6}, {"branch": 1, "at": "q = (1/5, 1/13, 1/5)", "equivalent_wavevectors": 8, "frequency_cm-1": 20, "speed_km_per_s": 2.4, "lifetime_ps": 7.5, "percent_of_heat": 1.5}], "heat_capacity_weighted_anharmonic_linewidth_percent_of_frequency": 6.9, "that_linewidth_without_four_phonon_scattering_percent": 4.0, "cubic_forces_at_classical_thermal_displacements_percent_of_harmonic": 28, "four_phonon_percent_of_heat_carrying_phonons_scattering": 17, "tunnelling_percent_of_conductivity": 22}, "ground_state": {"method": "r²SCAN+rVV10", "program": "dft", "energy_above_hull_meV_per_atom": 14, "magnetic_order": "none"}, "notes_on_the_results": {"notes": ["The conductivity would be 24% higher without four-phonon scattering, and 1% lower in the relaxation-time approximation.", "Our own correction for the longest sound waves, which phono3py's mesh samples poorly, gives 9% of the conductivity.", "The grains' walls are taken to scatter every phonon. The conductivity in grains includes 0.22 W/(m K) of tunnelling, which was calculated again with the walls' scattering added to the modes' widths. The values by axis within one grain include tunnelling.", "Tunnelling isn't calculated again for the mean values without four-phonon scattering and with one isotope of each element, but is held at 0.22 W/(m K).", "By the fitted force constants, the lowest optical mode at Γ is 38 cm⁻¹, with 50% of its kinetic energy on La, 36% on Ba and 13% on S; and the lowest mode of the waves that double the cell, at q = (1/2, 0, 1/2), is 23 cm⁻¹, with 44% of its kinetic energy on Ba, 31% on La and 18% on S. Under 40 cm⁻¹ the fit can be off by tens of cm⁻¹, and can hide a weak instability. A mode can be low because its atoms are heavy, so these shares needn't show which atom is held most loosely.", "At 600 K its phonons are strongly damped. Heat then also shifts their frequencies, which is left out, and can change the value by a third or more.", "A separate calculation of its harmonic spectrum, by frozen waves, found no imaginary mode at its own wavevectors.", "The remaining notes are on the crystal's structure and ground state.", "The crystal lies 14 meV per atom above another structure of this formula, one from the Materials Project in space group Pnma too but with its atoms arranged differently."]}, "run_times": {"this_property": ["Drawing of randomly displaced supercells: 1 s on 4 vCPUs (AMD EPYC).", "r²SCAN+rVV10 single point, 62 runs: from 16 s (96 atoms, 2 k-points) to 81 s (120 atoms, 4 k-points) on 16 vCPUs, summing to 39 min.", "r²SCAN DFPT permittivity and Born charges with their ground state (24 atoms, 40 k-points, further k-points of its own for the field's response): 70 s on 16 vCPUs (AMD EPYC).", "phono3py and FourPhonon, phonon Boltzmann transport with three-phonon scattering and randomly sampled four-phonon processes, after a fit of force constants to given forces (24 atoms, 325 three-phonon q-points): 11 min on 16 vCPUs (AMD EPYC).", "Together these used 14 vCPU-hours."]}}